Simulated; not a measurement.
{"formula": "VMnCoGa", "space_group": "P-43m", "property": "magnetocrystalline anisotropy and orbital moments", "method": {"name": "r²SCAN with spin–orbit coupling, by second variation with a local stand-in for r²SCAN's exchange–correlation kernel in the spins' response", "program": "dft", "known_error": "We haven't tested its orbital moments against measurements."}, "notes": ["Orbital moments are means over a site's atoms, within atomic spheres, in second variation, and positive where parallel to the atom's spin.", "The finest k-mesh has 256 points, with 114 empty bands and a smearing of 0.1 eV.", "The remaining notes are on the crystal's structure and ground state.", "r²SCAN puts the magnetic metals Cr, Fe and Co too low in energy beside many of their compounds, so one that has been made can seem unstable, most of all where that element is among its competing phases.", "r²SCAN can give a metal moments that are too large, or that the real one lacks, and can choose the wrong order."], "values": {"anisotropy_constant_MJ_per_m3": null, "orbital_moments_μB": {"spins along a": {"V": -0.007, "Mn1": 0.006, "Mn2": 0.011, "Co1": 0.034, "Co2": 0.031}}}, "structure": {"cell": {"a": 5.814}, "sites": [["V", "4e", 0.2514, 0.2514, 0.2514], ["Mn", "1a", 0, 0, 0], ["Mn", "3d", 0.5, 0, 0], ["Co", "1b", 0.5, 0.5, 0.5], ["Co", "3c", 0, 0.5, 0.5], ["Ga", "4e", 0.7429, 0.7429, 0.7429]], "relaxed_in": "r²SCAN", "starting_structure": "a calculated one from the Materials Project"}, "ground_state": {"method": "r²SCAN", "program": "dft", "energy_above_hull_meV_per_atom": 53, "magnetic_order": "ferrimagnetic"}, "notes_on_the_results": {"notes": ["In the calculated order, spins are parallel out to 2.50 Å, and opposed in all of the Mn2–V pairs at 2.52 Å and in all of the Mn1–V pairs at 2.53 Å. An element's sites are numbered as they come in the structure. The real crystal's pattern can be another.", "Spin–orbit coupling is added to the collinear state by second variation. In r²SCAN the spin moments within atomic spheres are V −1.16, Mn1 2.67, Mn2 2.40, Co1 −1.27, Co2 −1.17 μB.", "The crystal and its order are cubic, so to second order in the coupling no direction is favoured. The fourth-order constant that is left isn't calculated. In a metal it is usually some hundredths of a MJ/m³, but can be much more where an atom has a large orbital moment."]}, "run_times": {"this_property": ["r²SCAN single point with force-theorem magnetic anisotropy (16 atoms, 256 k-points, spin-polarised): 79 s on 16 vCPUs (AMD EPYC)."]}}